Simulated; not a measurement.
{"formula": "Li4FeGeO6", "space_group": "C2", "property": "magnetic ordering temperature, exchange couplings and magnons", "method": {"name": "r²SCAN+U (U = 2.5 eV on Fe) fit to collinear orders' energies, with a classical Monte Carlo", "program": "The DFT code and UppASD 6.0.2", "known_error": "On oxides and fluorides with a U it was mostly too low, and came within a quarter of the measured ordering temperature for 7 of 9 in our first test but only 1 of 11 in a second, where it gave 0.1 to 2 times the measured one, and it was far too high for a ferromagnetic iodide."}, "notes": ["These values belong to the calculated collinear order, which may well not be the real one, and another order would have others.", "The couplings are from the energies of collinear orders, with the relaxed crystal held. 10 runs were made, in cells of up to 24 atoms. The k-meshes have 90 to 108 points.", "They are fitted to E = −Σ J e·e over pairs of unit vectors, so a positive J favours parallel spins. There are 5 couplings, out to 6.5 Å, which take in those of longer bonds. They have as many terms as there are energies, so nothing tests the fit.", "The model leaves out anisotropy, which can hold a collinear order against a small gain.", "The Curie–Weiss temperature is much rougher than an ordering temperature, and can have the wrong sign where couplings compete.", "A coupling's neighbours are the number of such pairs that an atom of its first site has, on average.", "With the same couplings, quantum spins S would have mean-field and Curie–Weiss temperatures (S + 1)/S times as large as these classical ones.", "With a U the couplings and magnons may still be too strong. Classical spins order too low, which can hide that in the temperature.", "The remaining notes are on the crystal's structure and ground state.", "In our tests on oxides, the gap in r²SCAN with a U missed measured ones by 0.5 eV on average, and was about as often too wide as too narrow.", "r²SCAN+U can choose the wrong magnetic order, or give one to a crystal that really has none."], "caution": "Some of these results are doubtful; see the notes after them.", "structure": {"cell": {"a": 4.916, "b": 8.719, "c": 5.003, "beta": 108.19}, "sites": [["Li", "2a", 0, 0, 0], ["Li", "2a", 0, 0.3161, 0], ["Li", "2a", 0, 0.6528, 0], ["Li", "2b", 0, 0.1578, 0.5], ["Fe", "2b", 0, 0.8272, 0.5], ["Ge", "2b", 0, 0.4972, 0.5], ["O", "4c", 0.2221, 0.6523, 0.7295], ["O", "4c", 0.2341, 0.4804, 0.2698], ["O", "4c", 0.2435, 0.8391, 0.2824]], "relaxed_in": "r²SCAN+U (U = 2.5 eV on Fe)", "starting_structure": "a calculated one from the Open Quantum Materials Database"}, "values": {"neel_temperature_K": null, "mean_field_temperature_K": null, "curie_weiss_temperature_K": 1.8, "model_keeps_the_order": false, "magnon_bandwidth_meV": null, "mean_spins_with_what_they_induce_μB": {"Fe": 4.0}, "chief_couplings": [{"pair": "Fe–Fe", "distance_Å": 4.92, "neighbours": 2, "spins": "parallel", "J_meV": -0.23}, {"pair": "Fe–Fe", "distance_Å": 5.0, "neighbours": 4, "spins": "opposed", "J_meV": -0.12}, {"pair": "Fe–Fe", "distance_Å": 5.0, "neighbours": 2, "spins": "opposed", "J_meV": 0.03}, {"pair": "Fe–Fe", "distance_Å": 5.82, "neighbours": 2, "spins": "opposed", "J_meV": -0.13}, {"pair": "Fe–Fe", "distance_Å": 6.51, "neighbours": 4, "spins": "parallel", "J_meV": 0.4}]}, "ground_state": {"method": "r²SCAN+U", "program": "dft", "energy_above_hull_meV_per_atom": 12, "magnetic_order": "antiferromagnetic", "kind_of_order_is_decided_in_this_method": false}, "notes_on_the_results": {"notes": ["All of one atom's couplings add up to: Fe +1.81 meV. In such a sum each counts as positive where it favours this order. In the model, parallel spins lie 0.67 meV per spin above this order, with the structure held.", "Cooled in UppASD, the model ends in a spiral or canted state, 0.18 meV per spin below this order. That gain is 16.5% of the cooled state's energy. In that state the Fe–Fe pairs at 4.92 Å that are parallel in this order have a mean cosine of −0.71, and the Fe–Fe pairs at 5.00 Å that are opposed in this order have a mean cosine of −0.38.", "In a classical Monte Carlo (UppASD) the cooled state orders at 5.6 K, against 8.3 K in mean field. Since that state isn't the collinear order that was calculated, neither of its temperatures is given as a value.", "The remaining notes are on the crystal's structure and ground state.", "The magnetic order is undecided, since the lowest states are too close to rank with confidence.", "The gap depends on the order: in r²SCAN+U and on the same k-points, another state, with a net moment of 4.0 μB per formula unit, has a gap that is 0.17 eV narrower."]}, "run_times": {"this_property": ["r²SCAN+U single point, 10 runs (24 atoms, spin-polarised): from 15 s to 93 s (both of those: 108 k-points) on 16 vCPUs (Intel Xeon), summing to 4.7 min.", "UppASD, classical Heisenberg Monte Carlo temperature scan with the model's ground state (2 spins and 14 couplings per cell, supercells of some thousands of spins): 21 s on 16 vCPUs (Intel Xeon).", "Together these used 81 vCPU-minutes."]}}